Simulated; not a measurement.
{"formula": "NbNiTe2", "space_group": "P2_1/c", "property": "orbital make-up of the electronic states", "method": {"name": "r²SCAN+rVV10, with Löwdin's projections of the states", "program": "our DFT code", "known_error": "In our tests on 61 crystals, our DFT code and VASP agreed within 0.05 eV on a centre and 1 point on a share nine times in ten, but another choice of orbitals often changes a share by 10 to 60% of itself, and typically moves a centre by 0.1 eV, or by 0.3 for an early metal's d and 0.7 for a metal's p."}, "notes": ["Our DFT code projects the states on free atoms' orbitals, made orthogonal by Löwdin's method, and our own script averages over energy, so counts and shares are approximate.", "A shell's centre is the mean energy of the middle 80% of its filled states, over all its element's atoms, and its marks are the means around their 10% and 90% points. Its count includes its share of the bonds, so a formally empty shell has one too.", "Energies are from the Fermi level, and states are counted down to −12 eV, or −17 for Nb 4d, Te 5s and Te 5p. A shell may have gaps between its marks, so its centre is a mean and needn't be a level. Weight in a distant band can pull a mark far out, and the centre too.", "Densities of states are of both spins, and are converged to about 5%, except beside narrow peaks and in dips. Those at the Fermi level are averaged over about 0.1 eV, so beside a steep edge they take in its tail.", "The rest of the states lies in shells that aren't named, such as most elements' outer s, or in no orbital, as between the atoms. Most metals' empty p shells aren't projected on, so their neighbours' counts and shares take in part of that weight.", "These states are calculated without spin–orbit coupling, which would split Te 5p."], "values": {"filled_shells": {"Ni 3d": {"electrons_per_atom": 8.9, "centre_eV": -2.2, "lower_mark_eV": -3.9, "upper_mark_eV": -0.9}, "Nb 4d": {"electrons_per_atom": 4.4, "centre_eV": -2.7, "lower_mark_eV": -6.8, "upper_mark_eV": -0.5}, "Te 5s": {"electrons_per_atom": 1.8, "centre_eV": -11.75, "lower_mark_eV": -12.7, "upper_mark_eV": -7.0}, "Te 5p": {"electrons_per_atom": 4.2, "centre_eV": -3.57, "lower_mark_eV": -5.7, "upper_mark_eV": -1.1}}, "states_at_the_fermi_level_per_eV_per_atom": 0.44, "mean_states_per_eV_per_atom_in_ranges_from_the_fermi_level": {"−1.5 to 0 eV": 0.86, "−0.3 to 0 eV": 0.62, "0 to 0.3 eV": 0.41, "0 to 1.5 eV": 0.49}, "shares_at_the_fermi_level_percent": {"Nb 4d": 50, "Ni 3d": 24, "Te 5p": 21, "Te 5s": 1, "the rest": 4}, "states_at_the_fermi_level_per_eV_per_atom_of_its_element": {"Ni 3d": 0.42, "Nb 4d": 0.88, "Te 5s": 0.008, "Te 5p": 0.19}}, "structure": {"cell": {"a": 8.291, "b": 6.281, "c": 7.927, "beta": 117.95}, "sites": [["Ni", "4e", 0.1184, 0.1431, 0.0584], ["Nb", "4e", 0.0111, 0.51, 0.802], ["Te", "4e", 0.2213, 0.748, 0.625], ["Te", "4e", 0.3163, 0.2478, 0.9061]], "relaxed_in": "r²SCAN+rVV10", "starting_structure": "a calculated one from the Open Quantum Materials Database"}, "ground_state": {"method": "r²SCAN+rVV10", "program": "our DFT code", "energy_above_hull_meV_per_atom": 0, "magnetic_order": "none"}, "notes_on_the_results": {"notes": ["Within 1.5 eV of the Fermi level the density of states, per eV and atom and averaged over about 0.1 eV, is highest (1.45) at −1.40 eV. Within 1.5 eV of the Fermi level it is lowest (0.32) at +1.10 eV."]}, "run_times": {"this_property": ["Our DFT code, r²SCAN+rVV10 single point with density of states (16 atoms, 150 k-points, 990-point k-mesh for the density of states): 2.5 min on 16 vCPUs (Intel Xeon)."]}}